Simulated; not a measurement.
{"material": "amorphous In₁₄Ge₁₁Te₇₅", "family": "selector and phase-change alloys", "design": {"base": "Te", "second": "In", "second_percent": 14, "third": "Ge", "third_percent": 11, "fourth": null, "fourth_percent": 0}, "nominal_atomic_percent": {"Ge": 11.0, "In": 14.0, "Te": 75.0}, "method": "One cell of this glass, which learned potentials quenched from the melt and DFT then relaxed. One cell's values scatter about the glass's. The melts were cooled under a load, which was chosen to bring six trial glasses near their measured densities. So fast a quench leaves more disorder than a real glass has, and the composition may really crystallise or unmix. VASP then calculated the cells in r²SCAN+rVV10 at one k-point, without spin. A cell counts as relaxed if no force is over 0.15 eV/Å. A learned potential proposes how the ions follow a strain or a field, and directions in which it slides are pinned. That can leave one cell's modulus a fifth too high. The moduli are Voigt's averages, an upper bound. Neighbours are counted within 0.4 Å of the sum of their covalent radii but not across four-membered rings, and their means are over the atoms. The mean bond length averages each kind of bond's median. The formation energy is from the elements' crystals and molecules, whose runs had their own cutoff and k-meshes, with no correction. The electrons' responses are plain r²SCAN's. The spectrum is of independent electrons on a finer mesh, with the empty bands raised by HSE06's shift. Tauc's line is fitted where α is 100,000 to 400,000 per cm. The index is at 1550 nm, from that spectrum alone. The index leaves out the defects' absorption, below the Tauc gap or under 0.25 eV in r²SCAN. A nearly gapless cell's index can be a fifth from the others'.", "check_against_measurements": {"summary": "Against measurements on chalcogenide films and glasses, this method's mean error, and its root-mean-square error in a change, were: density 3% low and 4% (32 cases, and 1 with no value); Young's modulus 14% low and 20% (32 cases); index 7% high and 11% (18 cases); dielectric constant κ 4% high and 24% (8 cases, and 2 with no value); Tauc gap 22% low and 29% (27 cases). Over amorphous materials of all sorts, they were 1% high and 2% for 50 bond lengths, and 1% high and 13% for 53 coordination numbers. Between like materials the Tauc gap did no better than predicting no change. There were too few cases to judge dielectric constant κ. No formation energy or thermal conductivity was compared.", "properties": {"density": {"bar": "met", "least_change_taken_as_resolved": "10%"}, "Young's modulus": {"bar": "missed, with an error in a change of 20%, against a bar of 13% and 44% for predicting no change", "least_change_taken_as_resolved": "22%"}, "refractive index": {"bar": "missed, with an error in a change of 11%, against a bar of 3.5% and 22% for predicting no change", "least_change_taken_as_resolved": "13%"}, "mean bond length": {"bar": "missed, with an error in a change of 2.7% among films, against a bar of 2% and 22% for predicting no change", "least_change_taken_as_resolved": "4%"}, "mean coordination number": {"bar": "missed, with an error in a change of 13% (15% among films), against a bar of 10% and 69% for predicting no change", "least_change_taken_as_resolved": "17%"}}, "failed": {"Tauc gap, between like materials": "an error in a change of 29%, against a bar of 9% and 24% for predicting no change"}}, "atoms_in_the_cell": {"Ge": 11, "In": 14, "Te": 75}, "density_g_per_cm3": 5.628, "youngs_modulus_gpa": 21.675, "mean_coordination": 2.86, "mean_bond_length_angstrom": 2.797, "formation_energy_ev_per_atom": -0.057, "refractive_index": 4.521, "tauc_gap_ev": 0.607, "bulk_modulus_gpa": 17.43, "shear_modulus_gpa": 8.383, "hse06_gap_between_levels_at_gamma_ev": 0.738, "failures": ["It gave no response to a field. The electrons didn't reach self-consistency."], "structure_from_the_learned_potential": {"cubic_cell_side_angstrom": 15.11, "positions_angstrom": {"Ge": [[7.602, 5.488, 8.395], [3.337, 11.888, 2.933], [2.836, 11.62, 5.388], [12.255, 11.241, 9.612], [3.103, 4.868, 1.198], [13.471, 9.446, 12.886], [5.91, 8.584, 11.664], [8.41, 11.215, 12.488], [10.005, 7.779, 5.859], [0.379, 3.701, 5.054], [1.673, 6.275, 8.163]], "In": [[10.488, 3.314, 12.958], [14.377, 1.586, 9.773], [9.099, 15.1, 14.038], [11.351, 7.155, 2.339], [9.318, 14.56, 10.485], [6.264, 2.35, 8.667], [9.552, 1.699, 5.515], [6.683, 12.804, 5.494], [9.67, 8.824, 9.804], [3.289, 10.734, 14.269], [1.648, 0.195, 4.11], [5.594, 7.304, 0.578], [2.215, 2.081, 11.743], [0.494, 13.099, 10.836]], "Te": [[1.547, 2.842, 0.508], [1.769, 6.355, 2.854], [0.84, 4.298, 12.796], [7.116, 10.371, 10.155], [3.608, 7.672, 10.876], [5.678, 5.802, 4.394], [6.233, 2.436, 12.455], [12.184, 0.115, 8.677], [10.88, 12.283, 11.569], [11.439, 9.54, 14.496], [11.855, 2.902, 2.596], [1.285, 9.529, 5.549], [3.668, 6.108, 14.11], [3.735, 1.727, 14.15], [8.086, 2.689, 14.564], [3.209, 12.41, 10.698], [4.534, 8.054, 3.115], [14.516, 12.194, 4.003], [9.475, 7.81, 12.494], [10.337, 10.862, 7.914], [15.016, 0.348, 12.279], [12.558, 3.506, 14.937], [7.251, 13.739, 12.346], [6.187, 0.829, 2.511], [14.151, 12.62, 8.469], [12.458, 13.08, 15.049], [8.029, 14.339, 7.88], [10.729, 14.186, 5.875], [2.165, 8.88, 8.184], [5.954, 11.333, 2.732], [3.296, 13.332, 13.313], [13.555, 8.399, 3.525], [8.959, 2.013, 2.686], [3.887, 4.997, 7.624], [10.697, 2.543, 8.523], [13.114, 4.17, 9.487], [1.935, 1.711, 8.995], [10.136, 6.495, 8.151], [14.627, 4.612, 2.73], [11.82, 3.64, 5.501], [1.791, 13.749, 6.446], [9.17, 8.911, 1.74], [14.34, 15.019, 0.565], [13.087, 10.814, 1.883], [5.497, 0.232, 5.239], [2.19, 9.978, 1.594], [6.613, 13.488, 1.128], [9.915, 13.496, 1.025], [12.082, 9.404, 5.815], [0.284, 5.827, 10.465], [7.868, 9.247, 5.825], [4.946, 11.066, 6.816], [14.916, 11.615, 13.173], [11.295, 0.684, 12.411], [12.317, 6.362, 14.949], [1.766, 9.544, 12.135], [9.18, 12.528, 4.313], [0.167, 7.805, 13.798], [2.715, 2.704, 4.721], [4.702, 4.174, 10.219], [5.481, 4.169, 2.051], [5.294, 14.877, 8.482], [5.969, 9.759, 14.058], [11.328, 5.543, 11.422], [13.061, 8.87, 10.33], [15.079, 6.021, 6.25], [8.454, 2.383, 10.489], [14.029, 1.911, 6.236], [2.901, 14.179, 1.856], [7.356, 3.467, 6.336], [6.127, 7.402, 7.083], [13.904, 14.859, 3.327], [9.858, 5.739, 4.25], [7.231, 6.345, 11.556], [8.272, 6.573, 0.579]]}}, "structure_relaxed_by_dft": {"cubic_cell_side_angstrom": 15.231, "positions_angstrom": {"Ge": [[7.632, 5.544, 8.534], [3.335, 12.007, 2.967], [2.922, 11.718, 5.433], [12.287, 11.346, 9.706], [3.176, 4.886, 1.195], [13.644, 9.536, 12.987], [5.992, 8.681, 11.838], [8.547, 11.417, 12.656], [10.093, 7.807, 5.955], [0.367, 3.764, 5.115], [1.705, 6.382, 8.253]], "In": [[10.53, 3.407, 13.285], [14.421, 1.636, 9.879], [9.16, 15.224, 14.133], [11.329, 7.369, 2.435], [9.496, 14.808, 10.505], [6.307, 2.396, 8.66], [9.312, 1.443, 5.455], [6.788, 12.883, 5.366], [9.866, 8.845, 9.983], [3.319, 10.852, 14.374], [1.617, 0.174, 4.215], [5.595, 7.427, 0.674], [2.177, 2.131, 11.795], [0.45, 13.263, 10.966]], "Te": [[1.64, 2.858, 0.399], [1.802, 6.342, 2.865], [0.943, 4.38, 12.974], [7.289, 10.413, 10.342], [3.708, 7.803, 10.991], [5.694, 5.821, 4.448], [6.287, 2.432, 12.428], [12.205, 0.226, 8.689], [10.999, 12.456, 11.693], [11.582, 9.585, 14.579], [11.833, 2.5, 2.554], [1.357, 9.623, 5.597], [3.73, 6.194, 14.254], [3.811, 1.71, 14.159], [8.019, 2.683, 14.664], [3.163, 12.597, 10.721], [4.463, 8.059, 3.218], [14.697, 12.197, 4.113], [9.574, 7.708, 12.639], [10.361, 10.893, 8.017], [15.091, 0.41, 12.378], [12.551, 3.646, 0.121], [7.353, 13.892, 12.342], [6.111, 0.726, 2.381], [14.147, 12.825, 8.624], [12.599, 13.144, 15.078], [8.223, 14.479, 7.821], [10.847, 14.187, 5.802], [2.284, 8.974, 8.218], [5.976, 11.497, 2.722], [3.431, 13.448, 13.347], [13.63, 8.461, 3.619], [8.813, 1.748, 2.608], [3.87, 5.03, 7.669], [10.875, 2.744, 8.432], [13.298, 4.28, 9.561], [1.85, 1.743, 9.046], [10.171, 6.527, 8.262], [14.74, 4.652, 2.806], [11.842, 3.383, 5.546], [1.858, 13.826, 6.522], [9.216, 9.097, 1.657], [14.53, 15.035, 0.576], [13.227, 10.9, 2.003], [5.63, 0.23, 5.233], [2.16, 10.132, 1.588], [6.541, 13.524, 0.95], [10.077, 13.554, 0.917], [12.167, 9.47, 5.906], [0.346, 5.864, 10.561], [7.953, 9.302, 5.999], [5.065, 11.222, 6.846], [15.07, 11.734, 13.307], [11.357, 0.817, 12.548], [12.352, 6.617, 15.167], [1.818, 9.653, 12.212], [9.336, 12.453, 4.305], [0.252, 7.947, 13.946], [2.691, 2.702, 4.778], [4.738, 4.212, 10.235], [5.516, 4.15, 2.132], [5.453, 14.988, 8.332], [6.011, 9.846, 14.238], [11.385, 5.559, 11.602], [13.208, 8.999, 10.393], [15.2, 6.063, 6.364], [8.486, 2.457, 10.51], [14.145, 1.87, 6.18], [2.94, 14.343, 1.968], [7.482, 3.581, 6.385], [6.183, 7.438, 7.18], [14.051, 14.833, 3.305], [9.938, 5.802, 4.305], [7.281, 6.413, 11.657], [8.269, 6.666, 0.705]]}}, "run_times": ["melt and quench on a learned NEP in LAMMPS, and an anneal on PET-MAD-S 1.6, 6 runs (100 atoms): 756 to 1,438 s each on 4 vCPUs (AMD EPYC, Intel Xeon).", "r²SCAN+rVV10 relaxation in VASP, 6 runs (100 atoms): 972 to 4,157 s each on 16 vCPUs (AMD EPYC).", "r²SCAN response to a field in VASP, with no result, 3 runs: 126 to 5,978 s each on 16 vCPUs (AMD EPYC, Intel Xeon).", "r²SCAN+rVV10 elastic constants in VASP, 6 runs (100 atoms): 1,029 to 2,139 s each on 16 vCPUs (AMD EPYC, Intel Xeon).", "HSE06 levels in VASP, 4 runs (100 atoms): 186 to 273 s each on 16 vCPUs (AMD EPYC, Intel Xeon).", "r²SCAN optical spectrum in VASP, 4 runs (100 atoms): 385 to 594 s each on 16 vCPUs (AMD EPYC, Intel Xeon).", "r²SCAN response to a field in VASP (100 atoms): 1,741 s on 16 vCPUs (Intel Xeon).", "r²SCAN+rVV10 force constants in VASP (100 atoms): 558 s on 16 vCPUs (AMD EPYC)."]}